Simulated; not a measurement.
{"formula": "ZnGaAlSe4", "space_group": "I-4", "property": "Pockels effect", "method": {"name": "r²SCAN perturbation theory for χ⁽²⁾, the Raman tensors, the Born charges and the vibrations at Γ, in a clamped cell at 0 K and at low optical frequency", "program": "The DFT code, with our own scripts for combining those by Veithen, Gonze and Ghosez's formula", "known_error": "In our tests on ten bulk crystals with gaps over 1.5 eV in r²SCAN, a main entry was typically 16% from the measured one and 0.6 to 1.3 times it, but three or four times off against films of AlN and GaN, and other entries were rougher."}, "notes": ["r is in Voigt's notation, with x, y and z along a, b and c. Symmetry gives the entries that aren't listed, and all change sign in the inverted crystal.", "Each largest value is over all polarisations of the light and directions of the field. The field's sense, which isn't given, is the one that makes r positive, and its parts' signs follow that.", "A field E changes the refractive index n by −n³rE/2.", "The remaining notes are on the crystal's structure and ground state.", "The gap in r²SCAN is typically 20 to 30% too narrow, by our tests."], "caution": "The crystal's structure or ground state is in some doubt; see the notes after the results.", "values": {"largest_r_pm_per_V": 2.66, "largest_n3r_pm_per_V": 41.0, "largest_n3r_over_the_permittivity_along_the_field_pm_per_V": 4.48, "of_the_largest_r": {"light_polarised": "at θ = 56° from z and φ = 45° from x", "field": "at θ = 53° from z and φ = 45° from x", "electrons_part_pm_per_V": 2.62, "ions_part_pm_per_V": 0.04, "clamped_permittivity_along_the_field": 9.14, "vibrations_that_give_most": [{"frequency_cm-1": 228, "part_pm_per_V": -0.28, "kinetic_energy": "55% on Ga and 45% on Se"}, {"frequency_cm-1": 111, "part_pm_per_V": 0.23, "kinetic_energy": "51% on Se and 47% on Zn"}, {"frequency_cm-1": 85, "part_pm_per_V": 0.21, "kinetic_energy": "55% on Se, 22% on Zn and 19% on Ga"}]}, "r_pm_per_V": {"r63": -2.35, "r41": -2.27, "r13": -0.02, "r51": 0.01}, "electrons_parts_pm_per_V": {"r63": -2.26, "r41": -2.27, "r13": -0.1, "r51": -0.1}, "ions_parts_pm_per_V": {"r63": -0.1, "r41": 0.0, "r13": 0.08, "r51": 0.11}, "refractive_indices_for_light_polarised": {"across c": 2.492, "along c": 2.482}}, "structure": {"cell": {"a": 5.456, "c": 11.304}, "sites": [["Zn", "2a", 0, 0, 0], ["Ga", "2c", 0, 0.5, 0.25], ["Al", "2d", 0, 0.5, 0.75], ["Se", "8g", 0.2343, 0.2373, 0.6211]], "relaxed_in": "r²SCAN", "starting_structure": "a calculated one from the Alexandria database"}, "ground_state": {"method": "r²SCAN", "program": "dft", "energy_above_hull_meV_per_atom": 10, "magnetic_order": "none"}, "notes_on_the_results": {"notes": ["The electrons' response keeps r²SCAN's own gap, which is about 2.1 eV on its k-mesh, though a mesh can miss the band edges. The cell is clamped, as above its acoustic resonances, so the part that a piezoelectric strain adds is left out.", "The product n³r is largest for about the same light and field as r.", "The ratio of n³r to the clamped permittivity along the field is largest for about the same light and field as r.", "The remaining notes are on the crystal's structure and ground state.", "Another structure of this formula, one from OQMD in space group I-4 too but with its atoms arranged differently, lies 9 meV per atom below the crystal."]}, "run_times": {"this_property": ["r²SCAN DFPT Raman tensors and χ⁽²⁾ with their ground state (7 atoms, 5×5×5 k-mesh, 8×8×8 k-mesh for the density and further k-points of its own for the field's response): 9.8 min on 16 vCPUs (Intel Xeon).", "r²SCAN DFPT Γ-point phonons, permittivity and Born charges with their ground state (7 atoms, 5×5×5 k-mesh, further k-points of its own for the field's response): 46 s on 16 vCPUs (Intel Xeon).", "Together these used 2.8 vCPU-hours."]}}